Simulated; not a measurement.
{"formula": "LaIn3Cl6", "space_group": "P2_1/c", "property": "relaxed structure and formation energy", "method": {"name": "r²SCAN+rVV10", "program": "dft"}, "notes": ["The hull is built from a list of measured and predicted phases of these elements, in the same method. Most of those were relaxed by a learned potential and then loosely by DFT, which in a few left the potential's cell as it was.", "A label such as In1 counts that element's sites, in the structure's order.", "The formation energy is relative to double hcp La, fcc In and Cl₂ molecules.", "Our list of phases has no other structure of this formula, so none was compared.", "The gap of a halide in r²SCAN+rVV10 is typically 25 to 35% too narrow, by our tests."], "values": {"formation_energy_eV_per_atom": -1.673, "energy_above_hull_meV_per_atom": 81, "cohesive_energy_eV_per_atom": 3.68, "band_gap_eV": 3.1, "gap_is_direct": false, "least_direct_gap_eV": 3.24, "density_g_per_cm3": 3.68, "volume_Å3_per_atom": 31.38, "magnetic_order": "none", "dimensions_of_bonding": 3, "is_polar": false, "nearest_neighbours_Å": {"La–Cl": 2.77, "In–Cl": 2.93}, "neighbours": {"La": "6 Cl (2 at 2.77 and 4 at 2.80 Å) [LaCl₆ octahedron, angles 86 to 94°]", "In1": "6 Cl (2 at 3.11 and 4 at 3.17 Å) [InCl₆ octahedron, angles 76 to 104°]", "In2": "6 Cl at 2.93 to 3.45 Å [1 more Cl at 3.65 Å]", "Cl1": "1 La at 2.80 Å and 3 In (1 at 2.93, 1 at 3.11 and 1 at 3.34 Å)", "Cl2": "1 La at 2.77 Å and 3 In (1 at 3.13, 1 at 3.17 and 1 at 3.45 Å)", "Cl3": "1 La at 2.80 Å and 3 In (1 at 3.06, 1 at 3.17 and 1 at 3.26 Å)"}, "lowest_mixture_of_other_formulas": [{"formula": "In7Cl9", "space_group": "Pa-3", "share_of_atoms": 0.533, "formation_energy_eV_per_atom": -1.137, "structure_is_from": "the Materials Project"}, {"formula": "LaCl3", "space_group": "P6_3/m", "share_of_atoms": 0.4, "formation_energy_eV_per_atom": -2.871, "structure_is_from": "the Materials Project"}, {"formula": "In", "share_of_atoms": 0.067}], "energy_above_that_mixture_meV_per_atom": 81}, "structure": {"cell": {"a": 7.221, "b": 8.388, "c": 12.009, "beta": 120.38}, "sites": [["La", "2a", 0, 0, 0], ["In", "2d", 0.5, 0, 0.5], ["In", "4e", 0.298, 0.0793, 0.7573], ["Cl", "4e", 0.0712, 0.0699, 0.2462], ["Cl", "4e", 0.2246, 0.7149, 0.0791], ["Cl", "4e", 0.3758, 0.1533, 0.0441]], "relaxed_in": "r²SCAN+rVV10", "before_relaxation": {"source": "a calculated one from the Alexandria database", "space_group": "P2_1/c", "cell": {"a": 7.539, "b": 8.402, "c": 13.001, "beta": 122.22}, "sites": [["La", "2a", 0, 0, 0], ["In", "2d", 0.5, 0, 0.5], ["In", "4e", 0.2956, 0.0675, 0.7754], ["Cl", "4e", 0.0908, 0.0759, 0.2334], ["Cl", "4e", 0.2565, 0.7304, 0.0907], ["Cl", "4e", 0.3547, 0.1616, 0.0367]]}}, "notes_on_the_results": {"notes": ["DFT reaches this structure both by itself and after a learned potential has taken the relaxation's first steps. No distortion of lower symmetry was looked for, except any that an order of spins or orbitals brings, so the crystal may be unstable against one.", "Through its 6 Cl, La shares edges with 4 In, and corners with 10 In. Through its 6 Cl, In1 shares faces with 2 In, and corners with 6 La and 6 In (In–Cl–In 81 to 123°). Through its 6 Cl, In2 shares a face with 1 In, edges with 2 La and 1 In, and corners with 2 La and 7 In (In–Cl–In 81 to 143°).", "No moments survive from a start with parallel spins.", "The band gap is indirect, from a point near k = (0.12, 0, −0.53) to the zone-boundary point k = (0.5, 0.5, 0). The least direct gap lies at a point near k = (0.27, 0.22, −0.04). Here k is in the reciprocal axes of the conventional cell."], "on_the_method": {"known_error": "On compounds with a large volume per atom in our tests, it missed measured formation enthalpies by 0.06 eV per atom and volumes by 1.7% on average. Its competing phases and elements may have used any of our builds. Put on one zero, their energies agreed within 0.13 meV per atom in nine of ten, but about one magnetic run in fifty ended in another state."}}, "run_times": {"relaxation_and_ground_state": ["The learned potential PET-MAD, first guess at the structure, which DFT may not use (20 atoms): 12 s on 4 vCPUs (AMD EPYC).", "r²SCAN+rVV10 single point, 2 runs (20 atoms, 18 k-points, spin-polarised): 12 to 14 s each on 16 vCPUs (Intel Xeon).", "r²SCAN+rVV10 relaxation, 4 runs (20 atoms): from 9 s (12 k-points, 4 steps) to 23 s (60 k-points, 2 steps) on 16 vCPUs (Intel Xeon), summing to 68 s.", "r²SCAN+rVV10 single point with band energies, 3 runs (20 atoms, 16 k-points): from 12 s (bands at 39 k-points) to 25 s (bands at 69 k-points) on 16 vCPUs, summing to 58 s.", "Together these used 41 vCPU-minutes."]}}